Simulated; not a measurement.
{"formula": "Ti3Nb2Mn3", "space_group": "Immm", "property": "magnetic moments under pressure", "method": {"name": "r²SCAN, from cells of slightly less and more volume with the shape and atoms relaxed, at 0 K", "program": "dft", "known_error": "In our tests of r²SCAN on three strongly magnetic metals, the net moment's fall with pressure was within 12% of the measured one in two of them, but three times too small in YFe₂, and in 29 crystals whose d ln m/d ln V was 1 or more, another meta-GGA found no magnetic order in half, and typically differed by a factor of two in the rest."}, "notes": ["The remaining notes are on the crystal's structure and ground state.", "r²SCAN can give a metal moments that are too large, or that the real one lacks, and can choose the wrong order."], "caution": "Some of these results are doubtful; see the notes after them.", "structure": {"cell": {"a": 3.154, "b": 4.379, "c": 17.85}, "sites": [["Ti", "2a", 0, 0, 0], ["Ti", "4j", 0.5, 0, 0.3853], ["Nb", "4i", 0, 0, 0.2476], ["Mn", "2c", 0.5, 0.5, 0], ["Mn", "4j", 0.5, 0, 0.1196]], "relaxed_in": "r²SCAN", "starting_structure": "a calculated one from the Alexandria database"}, "values": {"log_moment_slope_with_log_volume": null, "hydrostatic_bulk_modulus_GPa": null}, "ground_state": {"method": "r²SCAN", "program": "dft", "energy_above_hull_meV_per_atom": 38, "magnetic_order": "antiferromagnetic"}, "notes_on_the_results": {"notes": ["Under pressure the cell's shape doesn't follow smoothly, so the numbers that follow may be far off, and don't count as results. With 2% less and more volume (steps of 0.02 in ln V), and the shape and atoms relaxed, in the same magnetic order, the pressure changes by +1.42 and −1.50 GPa, which is a bulk modulus of 72.9 GPa. Each 1% of volume changes a by 0.36%, b by 0.26% and c by 0.38%. The integral of the spin density's size, which is 1.57 μB per atom, changes by −8.65% when squeezed and by +6.08% when stretched, so d ln m/d ln V is 3.68.", "Its elastic constants didn't settle whether the structure is mechanically stable, and these results are for it with its symmetry kept."]}, "run_times": {"this_property": ["r²SCAN relaxation in a fixed cell, 8 runs (16 atoms, 352 k-points, spin-polarised): from 28 s (3 steps) to 2.0 min (5 steps) on 16 vCPUs, summing to 8.5 min."]}}